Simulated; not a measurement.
{"formula": "AcCuUS5", "space_group": "C2/c", "property": "electric field gradients and quadrupole couplings", "method": {"name": "r²SCAN+rVV10", "program": "dft", "known_error": "In our tests on 74 crystals, 83 quadrupole couplings of various elements lay typically 10% from the measured ones, and within 25% four times in five, though small ones can be far off."}, "notes": ["The gradients are for atoms at rest. Vzz is the tensor's principal value of largest size. A coupling is the size of eQVzz/h, for the isotope's tabulated quadrupole moment Q (Stone, IAEA, INDC(NDS)-0833, 2021). A site's number counts its element's sites in the structure's order.", "Spin–orbit coupling is left out, which can move the gradients at and beside U. In our tests it moved some heavy elements' by next to nothing, and Bi's in Bi₂Se₃ by over half.", "We haven't compared a gradient at Ac with measurement, so the known error doesn't cover it.", "The remaining notes are on the crystal's structure and ground state.", "The ground state's two gaps alone don't show whether spin–orbit coupling has inverted the bands.", "r²SCAN+rVV10 puts Cu's and Ag's filled d levels too high, so such a compound's gap is typically 0.6 to 1.1 eV too narrow, and can close.", "With spin–orbit coupling a gap in r²SCAN+rVV10 is usually too narrow, unless the bands are inverted, so it needn't be nearer the real one than the gap without."], "caution": "Some of these results are doubtful; see the notes after them.", "values": {"sites": {"Cu": {"Vzz_1e21_V_per_m2": 0.7, "asymmetry": 0.41, "Vzz_axis": "at 43° to its shortest bond (to S)", "isotope": "63Cu", "quadrupole_coupling_size_MHz": 3.73, "highest_NQR_line_MHz": 1.91}, "Ac": {"Vzz_1e21_V_per_m2": 37.9, "asymmetry": 0.28}, "U": {"Vzz_1e21_V_per_m2": null}, "S1": {"Vzz_1e21_V_per_m2": 0.67, "asymmetry": 0.11, "isotope": "33S", "quadrupole_coupling_size_MHz": 1.13, "highest_NQR_line_MHz": 0.565}, "S2": {"Vzz_1e21_V_per_m2": -1.74, "asymmetry": 0.73, "isotope": "33S", "quadrupole_coupling_size_MHz": 2.92, "highest_NQR_line_MHz": 1.58}, "S3": {"Vzz_1e21_V_per_m2": 3.04, "asymmetry": 0.53, "isotope": "33S", "quadrupole_coupling_size_MHz": 5.1, "highest_NQR_line_MHz": 2.66}}}, "structure": {"cell": {"a": 8.016, "b": 11.236, "c": 9.017, "beta": 107.83}, "sites": [["Cu", "4e", 0, 0.3228, 0.25], ["Ac", "4e", 0, 0.6299, 0.25], ["U", "4a", 0, 0, 0], ["S", "4e", 0, 0.8944, 0.25], ["S", "8f", 0.1233, 0.196, 0.118], ["S", "8f", 0.1811, 0.4281, 0.4554]], "relaxed_in": "r²SCAN+rVV10", "starting_structure": "a calculated one from the Alexandria database"}, "ground_state": {"method": "r²SCAN+rVV10", "program": "dft", "energy_above_hull_meV_per_atom": 150, "magnetic_order": "none"}, "notes_on_the_results": {"notes": ["In 10²¹ V/m², Vzz comes out as +21.1 (asymmetry 0.99) at U. That isn't given as a value, since the f shell may be partly filled, and this calculation can't be relied on for which of its orbitals are filled.", "By Löwdin's projections, Cu's d orbitals hold 9.69 electrons, and dxy + dx²−y² − (dxz + dyz)/2 − dz² is −0.02, with z along the axis of Vzz. These counts move charge from anions to cations, so they compare only between sites with like neighbours, and to about 0.03 electron. A positive imbalance makes Vzz more positive, but uneven p orbitals, which aren't counted, often outweigh it.", "Where the asymmetry is near 1, Vzz's sign and axis say little."]}, "run_times": {"this_property": ["r²SCAN+rVV10 single point with electric field gradients (16 atoms, 96 k-points): 15 s on 16 vCPUs (AMD EPYC).", "r²SCAN+rVV10 single point (16 atoms, 96 k-points): 57 s on 16 vCPUs (Intel Xeon).", "Together these used 19 vCPU-minutes."]}}